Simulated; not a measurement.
{"material": "amorphous Sn₅₈Ge₂₈In₁₄ oxide", "nominal_atomic_percent": {"Ge": 9.56, "In": 4.78, "O": 65.87, "Sn": 19.8}, "how_its_cells_were_made": "The learned potential PET-MAD-S 1.6 cooled 6 melts of about 101 atoms (starting temperature 3200 to 4000 K) at 71 to 89 K/ps, with its pressure corrected to DFT's, to 45% of their starting temperature, and then to 300 K in a few ps. VASP, in r²SCAN+rVV10 without spin, then relaxed each glass's atoms and volume at 0 K. Springs kept the hot anions from pairing. So fast a quench leaves more disorder than a real glass has, and the composition may really crystallise or unmix.", "cell": "Number 4 of 6. One cell's values scatter about the glass's.", "atoms_in_the_cell": {"Ge": 9, "In": 6, "O": 67, "Sn": 20}, "structure": {"method": "A learned potential's quench, last relaxed in r²SCAN+rVV10 by our DFT code.", "cubic_cell_side_angstrom": 11.007, "positions_angstrom": {"Ge": [[7.69, 9.7, 1.24], [4.74, 8.3, 5.0], [4.49, 5.1, 10.81], [0.52, 0.84, 10.34], [1.14, 3.88, 6.6], [9.33, 1.27, 8.55], [4.56, 3.32, 2.75], [3.17, 9.65, 2.5], [1.18, 7.71, 7.6]], "In": [[5.5, 6.61, 7.8], [5.15, 8.02, 0.18], [9.3, 3.05, 4.94], [3.5, 5.51, 5.45], [3.84, 2.7, 8.04], [10.75, 9.22, 2.61]], "O": [[9.11, 7.59, 5.48], [5.81, 8.64, 8.23], [1.18, 7.89, 5.76], [8.08, 2.72, 0.69], [0.06, 1.32, 8.72], [7.41, 5.75, 3.68], [1.28, 5.21, 5.41], [6.63, 9.53, 10.82], [1.21, 2.71, 3.15], [5.02, 6.1, 1.35], [3.45, 0.73, 8.68], [10.7, 1.86, 0.52], [0.23, 2.58, 5.79], [8.62, 8.13, 9.42], [2.84, 5.94, 0.18], [8.84, 10.97, 9.61], [8.88, 5.78, 1.11], [10.97, 10.57, 5.44], [1.77, 9.37, 3.54], [0.68, 4.36, 0.33], [2.3, 6.63, 8.37], [10.97, 6.51, 10.19], [5.13, 6.46, 9.79], [5.85, 2.96, 8.43], [9.4, 5.0, 5.44], [0.5, 8.02, 1.09], [4.25, 1.73, 3.33], [5.43, 1.33, 0.03], [9.35, 9.31, 0.87], [6.44, 8.02, 5.02], [4.8, 1.77, 6.32], [6.18, 0.19, 8.23], [6.8, 0.39, 5.3], [0.76, 4.02, 8.29], [7.7, 0.3, 1.85], [2.46, 0.56, 5.03], [8.85, 9.53, 3.72], [1.31, 5.83, 2.66], [6.94, 8.34, 2.08], [3.49, 8.27, 1.5], [3.67, 7.25, 4.01], [10.9, 8.72, 8.33], [10.77, 6.48, 7.22], [7.58, 6.27, 7.38], [3.03, 0.06, 1.53], [6.1, 4.26, 0.03], [2.08, 1.68, 10.69], [4.59, 9.79, 3.6], [4.01, 9.56, 10.06], [10.98, 0.28, 2.5], [2.31, 9.32, 7.55], [10.08, 7.12, 3.21], [5.42, 5.11, 6.28], [3.77, 4.7, 3.53], [9.41, 1.17, 4.19], [4.08, 7.37, 6.43], [0.76, 10.18, 10.57], [7.42, 3.25, 5.79], [9.23, 3.38, 2.83], [3.45, 4.18, 9.54], [6.27, 3.46, 2.83], [3.59, 3.45, 1.24], [8.4, 9.49, 7.08], [8.27, 2.59, 8.89], [4.29, 9.88, 5.98], [8.79, 1.13, 6.86], [2.89, 3.7, 6.53]], "Sn": [[4.76, 0.54, 4.77], [3.19, 6.32, 2.23], [3.75, 0.44, 10.72], [10.76, 6.46, 5.05], [4.27, 9.95, 8.07], [9.12, 7.59, 7.52], [9.27, 1.51, 1.96], [10.53, 8.56, 10.35], [7.69, 4.4, 1.84], [1.83, 9.78, 5.63], [6.73, 2.56, 10.22], [7.4, 9.74, 8.9], [7.31, 5.24, 5.66], [0.65, 1.16, 4.25], [7.98, 7.69, 3.7], [10.85, 6.08, 1.3], [1.6, 2.9, 1.28], [6.71, 1.77, 6.97], [8.75, 10.62, 5.4], [1.57, 5.27, 9.67]]}}, "density": {"method": "The volume that VASP's r²SCAN+rVV10 gave after the learned potential's quench.", "known_error": "It was 4% from the measured density (root mean square) in 45 oxide glasses and dense films.", "g_per_cm3": 5.96}, "thermal_conductivity": {"method": "Calculated by the harmonic theory of Allen and Feldman, in r²SCAN+rVV10 without spin, by our plane-wave PAW DFT code. That relaxed the cell's atoms again at its volume, to 0.003 eV/Å, and found its force constants by perturbation theory, at 500 eV and Γ. They were interpolated to 4×4×4 wavevectors, with the long-ranged forces of the Born charges. A mode's diffusivity sums its couplings to the others by the heat flux, and we gave that sum's delta function a Gaussian's standard deviation of 1.1 meV, which is four spacings of the lower half of the modes. The modes have Bose–Einstein statistics, and the structure is frozen at every temperature. Anharmonicity, the long free paths of sound waves, any electrons' heat and a film's interfaces are left out.", "known_error": "It usually reads low, and it failed its check on films. For about 55 bulk oxide glasses at room temperature, it gave a median 0.8 of the measured value, and 0.65 to 1.1 for eight in ten. About a quarter of those were measured as diffusivities, which we multiplied by our own heat capacities. For 19 oxide and nitride films the median was 0.8 too, but that range was 0.5 to 1.6, and it predicted the changes between one laboratory's films no better than assuming none. In–Zn and In–Ga–Zn oxides read 0.45 to 0.75, and no oxide of Hf or Zr could be checked. Other temperatures are nearly unchecked, and the cold values can be much lower still, as Si₃N₄'s was at 100 K.", "at_300_k_w_per_m_k": 0.68, "along_x_y_and_z_at_300_k_w_per_m_k": [0.641, 0.692, 0.708], "by_temperature_w_per_m_k": {"100 K": 0.377, "150 K": 0.497, "200 K": 0.58, "250 K": 0.639, "300 K": 0.68, "400 K": 0.732, "500 K": 0.761, "600 K": 0.778}}, "dielectric_response": {"method": "Perturbation theory in r²SCAN+rVV10 by our DFT code, on a shifted 2×2×2 mesh, with the ions' part from the harmonic modes at Γ. One soft mode can dominate that part in a cell.", "known_error": "These weren't themselves checked against measurements. In 356 oxide cells both constants were a median 2% above those of a method in VASP, whose static constant erred by about 25% against measured oxides. That one was 1.6 to 1.8 times too high for five of nine films with much La or Zr, and only 0.4 to 0.6 of the four highest measured constants, those of Nb₂O₅, SrTa₂O₆, LaLuO₃ and a bismuth borate.", "electronic_dielectric_constant": 3.93, "static_dielectric_constant": 12.5, "mean_born_charges_e": {"Ge": 3.5, "In": 3.32, "O": -1.98, "Sn": 4.06}}, "run_times": ["r²SCAN+rVV10 relaxation, perturbation theory with a field and Allen–Feldman sums in our DFT code (102 atoms): 689 s on 16 vCPUs (AMD EPYC)."]}